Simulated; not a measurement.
{"series": "Guests making the same hops into vacancies of amorphous W₃₆Si₁₄N₅₀, in which only the guest changes", "guest": "B", "host": "amorphous W₃₆Si₁₄N₅₀", "what": "One B atom on a site of W, hopping into a vacancy of that site's element beside it. A real glass needn't diffuse by vacancies, which can close up, above all when it's warm.", "method": "Plane-wave PAW DFT in our DFT code, in neutral cells at the host's own lattice, with a Gaussian smearing of 0.1 eV and no vibrational terms. r²SCAN relaxed the atoms to about 0.025 eV/Å, and ran climbing-image elastic bands to 0.06, at the one k-point (¼, ¼, ¼) and without the program's default test that a top has only one unstable direction. Its energies are single points with a search for lower electronic states, on a shifted 2×2×2 mesh, with a smooth cutoff centred on 510 eV, and are extrapolated to no smearing. PBEsol and RPBE have the same structures, scaled to the host's volume in that functional, with no relaxation or search of their own, so a very low barrier can come out negative. They start from r²SCAN's state, or for a foreign guest from V to Ni afresh, with a moment on it.", "search": "The learned potential PET-MAD-S 1.6 tried 24 random vacancies, each with up to three of its nearest like atoms. 24 stayed open at both ends of a hop with a barrier, and each took its easiest such hop. r²SCAN ran 12 of them for the host's own atom, and these are among those that it confirmed. So they aren't a fair sample of all its sites, and probably favour that atom over a guest. A guest starts from that atom's band. The potential also relaxed three bowed paths for it, and r²SCAN ran the lowest that went another way, if that was about as low. Other neighbours' hops, and the vacancy's way back round the guest, weren't tried.", "definitions": "The substitution energy is that of exchanging a host atom for the guest, with both elements as reservoirs. It and the binding count from any lower state to which the host relaxed once its atom was put back (host_settled_by_eV). A vacancy's formation energy is against its own element too. The binding is positive where the guest makes the vacancy cheaper to form. The barrier is the path's top over its start. The activation over the host's own atom is the guest's barrier, less that atom's on the same hop and less the binding. An element's reference is its crystal, relaxed in each functional: α-rhombohedral B; body-centred cubic W. A rate is (kT/h) exp(−barrier/kT), with that prefactor assumed, for a guest that is already at the start. It ignores the hop back, and so is no rate of diffusion. Neighbours lie within 0.45 Å of the sum of the two covalent radii. Charges and volumes are Bader's, and are null where the program warned of unstable basins at or beside the guest, and for Be, whose charges proved erratic. Moments are Hirshfeld's, and in a host that is otherwise no magnet a small one on the cell alone may be an artefact. atoms_near lists those within 3.6 Å of the guest, by their x, y and z from it in Å. band is at the one k-point, and gives each image's distance of the guest from its start in Å, and its energy in eV. Of the other bands, an unfinished one was usually stopped as too high, so its top is no saddle, and one to no well ends under 0.05 eV below its top. band's_warnings are the program's own codes. estimated_change_at_a_relaxed_volume_eV comes from the pressures and the bulk modulus, and isn't included in any value.", "lab_check": "This sort of host hasn't been checked. In metallic glasses, changes between guests in the main method's mean activation over the host's own atom missed those in measured activation energies of diffusion by 105% of their size.", "known_errors": "Sites differ, and one guest's barriers in one host scatter by a median 60% of their mean. A missed path leaves a barrier too high. Twice as many bowed paths from another seed moved 48 barriers by a mean of 0.000 eV (0.0% of their mean size). Going from the one k-point to the mesh moved 1309 barriers of voids and vacancies by a mean of 0.05 eV (5% of their mean size), and a 3×3×3 mesh then moved 16 voids' barriers by a mean of 0.02 eV (1% of their mean size). VASP's r²SCAN, on the same structures, differed from 23 barriers by a mean of 0.005 eV (0.5% of their mean size). The test of a top's order left 13 voids' barriers unchanged, 12 of them in metallic glasses. Three more, in trial cells of nitrides, gave no comparison, as the repeat found a lower start. No larger cell was tried.", "the_host": {"cells": "3 periodic cells with no surface, chosen from four or five for a low energy and no strong Bragg peak, though so small a cell can be partly ordered or demixed. Learned potentials quenched them from the melt (NEP89, under 1 GPa, at about 100 K/ps; PET-MAD-S 1.6 at about 200 K/ps), with springs to keep hot anions from pairing. The learned PET-MAD-S 1.6 annealed each briefly and kept whichever of 410 or more local disturbances, swaps of unlike atoms among them, lowered it, and r²SCAN relaxed it to about zero stress. Such a glass can still settle further, and a deposited film can be more porous, less pure or crystalline.", "atoms_in_a_cell": {"N": 56, "Si": 16, "W": 40}, "in_r²SCAN_without_spin": {"density_g_cm3": 10.64, "one_cell's_rough_bulk_modulus_GPa": 210, "states_at_the_Fermi_level_per_eV_and_atom": 0.23}}, "over_the_hops": {"on_W_sites": {"substitution_energy_eV": {"count": 4, "mean": {"r²SCAN": -0.2, "PBEsol": 0.14, "RPBE": -0.36}, "r²SCAN's_range": [-1.27, 0.53], "r²SCAN's_standard_error": 0.39, "methods'_agreement_beyond_0.05_eV": {"on_each_member's_sign": {"agree": 2, "disagree": 2}, "on_each_pair's_order": {"agree": 6, "disagree": 0}}}, "activation_over_the_host's_own_atom_eV": {"count": 2, "mean": {"PBEsol": -0.64, "RPBE": -0.24}, "r²SCAN's_range": [0.33], "r²SCAN's_standard_error": 0.76, "methods'_agreement_beyond_0.05_eV": {"on_each_member's_sign": {"agree": 2, "disagree": 0}, "on_each_pair's_order": {"agree": 1, "disagree": 0}}}}}, "hops": [{"hop": 1, "cell": 1, "between_sites_of": "W", "no_binding": "The guest's places with and without the vacancy are 1.1 Å apart, so the difference between two sites might count as binding.", "doubts": ["Some of these results are doubtful; see the notes after them."], "substitution_energy_eV": {"r²SCAN": 0.53, "PBEsol": 0.86, "RPBE": 0.35}, "in_r²SCAN": {"with_no_vacancy": {"distance_from_the_site_Å": 0.8, "neighbours": {"Si": {"count": 2, "shortest_Å": 2.17, "mean_Å": 2.22}, "W": {"count": 3, "shortest_Å": 2.09, "mean_Å": 2.38}}, "volume_Å³": 12.0, "moment_μB": 0.0}, "at_the_start": {"neighbours": {"N": {"count": 1, "shortest_Å": 1.38, "mean_Å": 1.38}, "Si": {"count": 1, "shortest_Å": 2.19, "mean_Å": 2.19}, "W": {"count": 3, "shortest_Å": 2.47, "mean_Å": 2.61}}, "charge_e": 0.54, "volume_Å³": 9.7, "moment_μB": 0.0, "cell's_moment_μB": 0.1, "atoms_near": "N -0.73 -1.10 0.41; Si 0.12 2.00 0.90; W 2.19 -0.44 -1.05; W 0.34 -2.19 -1.14; N 2.41 -0.68 0.89; Si 0.34 0.09 -2.66; W -2.81 -0.54 0.11; N 1.31 1.59 2.19; Si 2.18 2.00 -1.46; N -2.61 0.03 2.04; N -2.57 -0.85 -2.01; Si 2.67 0.54 2.05; W -1.02 -3.06 1.10; N 0.37 3.52 0.28"}, "at_the_top": {"neighbours": {"Si": {"count": 2, "shortest_Å": 2.11, "mean_Å": 2.16}, "W": {"count": 3, "shortest_Å": 2.35, "mean_Å": 2.57}}, "volume_Å³": 13.6, "moment_μB": 0.0, "atoms_near": "N -1.05 -1.62 0.63; Si 0.35 -0.13 -2.07; Si 0.12 1.73 1.36; W 2.21 -0.65 -0.46; W 0.39 -2.40 -0.58; W -2.74 -0.51 0.58; Si 2.21 1.81 -0.89; N 2.51 -0.90 1.46; N -2.55 -1.00 -1.51; N 0.95 2.46 -1.86; N 1.30 1.32 2.67; N 0.39 3.30 0.84; W -1.82 0.75 -2.86"}, "moving_most_across_the_top": "the guest", "at_the_end": {"neighbours": {"N": {"count": 2, "shortest_Å": 1.4, "mean_Å": 1.41}, "Si": {"count": 1, "shortest_Å": 1.96, "mean_Å": 1.96}, "W": {"count": 1, "shortest_Å": 2.43, "mean_Å": 2.43}}, "charge_e": 1.45, "volume_Å³": 6.5, "moment_μB": 0.0}, "jump_Å": 3.13, "neighbours_left_behind": 4, "other_atoms_that_moved_over_1_Å": [], "band": [[0.0, 0.0], [0.6, 1.04], [1.4], [2.1, 0.13], [2.8, -0.65], [2.8, -0.39], [3.0, 0.19], [3.1, -0.09], [3.1, -0.53]], "band's_warnings": ["neb_end_point"], "other_bands'_tops_eV": ["1.04"], "moved_with_spin": false, "rise_in_the_cell's_pressure_from_start_to_top_GPa": -0.13, "estimated_change_at_a_relaxed_volume_eV": {"barrier": 0.0}}, "notes_on_the_results": {"doubts": ["At the end, the guest lies over 1 Å from its place in the hop of the host's own atom."]}}, {"hop": 2, "cell": 1, "between_sites_of": "W", "doubts": ["Some of these results are doubtful; see the notes after them."], "substitution_energy_eV": {"r²SCAN": 0.13, "PBEsol": 0.58, "RPBE": -0.07}, "in_r²SCAN": {"with_no_vacancy": {"distance_from_the_site_Å": 0.5, "neighbours": {"N": {"count": 3, "shortest_Å": 1.47, "mean_Å": 1.49}, "W": {"count": 1, "shortest_Å": 2.89, "mean_Å": 2.89}}, "charge_e": 2.26, "volume_Å³": 2.0, "moment_μB": 0.0, "cell's_moment_μB": 0.6}, "at_the_start": {"neighbours": {"N": {"count": 4, "shortest_Å": 1.58, "mean_Å": 1.62}, "W": {"count": 1, "shortest_Å": 2.82, "mean_Å": 2.82}}, "charge_e": 2.22, "volume_Å³": 1.9, "moment_μB": 0.0, "cell's_moment_μB": 0.2, "atoms_near": "N 0.19 -1.56 -0.01; N 0.33 0.93 -1.24; N -1.58 0.24 0.04; N 1.36 0.55 0.91; Si 2.71 0.15 -0.32; W -1.36 0.96 -2.27; N -1.21 -1.02 -2.40; W -0.08 -2.43 -1.64; N -1.04 -0.15 2.75; Si 1.64 2.26 1.40; W 1.03 -0.52 2.94; W 1.75 0.25 -2.65; W -2.77 0.71 1.55; W 0.25 3.07 -1.40; W -2.90 -1.34 -1.30; N 2.87 1.51 -1.45"}, "at_the_top": {"neighbours": {"N": {"count": 3, "shortest_Å": 1.51, "mean_Å": 1.56}}, "charge_e": 2.2, "volume_Å³": 2.1, "moment_μB": 0.0, "cell's_moment_μB": 0.1, "atoms_near": "N 0.20 -1.49 -0.11; N -1.48 0.40 -0.11; N 1.34 0.67 0.68; N 0.44 1.28 -1.54; N -1.01 0.02 2.57; Si 2.74 0.28 -0.52; N -1.15 -0.86 -2.56; W -0.07 -2.31 -1.82; W 1.07 -0.34 2.76; W -1.29 1.12 -2.47; Si 1.67 2.40 1.18; W -2.72 0.88 1.38; W 1.80 0.45 -2.85; W -2.87 -1.17 -1.50; W 0.67 -2.93 1.75; N 2.31 -1.89 1.82; N 0.61 2.49 2.48"}, "moving_most_across_the_top": "N, 2.0 Å from the guest", "at_the_end": {"neighbours": {"N": {"count": 3, "shortest_Å": 1.45, "mean_Å": 1.48}, "W": {"count": 2, "shortest_Å": 2.25, "mean_Å": 2.37}}, "charge_e": 2.12, "volume_Å³": 2.2, "moment_μB": 0.0, "cell's_moment_μB": 0.5}, "jump_Å": 2.38, "neighbours_left_behind": 3, "other_atoms_that_moved_over_1_Å": [], "band": [[0.0, 0.0], [0.3, 0.24], [0.5, -0.16], [0.7, -0.18], [1.1, -0.5], [1.4, -0.63], [1.9, -0.3], [2.3, -0.63], [2.3, -0.7], [2.4, -0.72], [2.4, -0.77]], "moved_with_spin": false, "rise_in_the_cell's_pressure_from_start_to_top_GPa": 0.08, "estimated_change_at_a_relaxed_volume_eV": {"barrier": 0.0}}, "notes_on_the_results": {"doubts": ["At the end, the guest lies over 1 Å from its place in the hop of the host's own atom."]}}, {"hop": 3, "cell": 2, "between_sites_of": "W", "left_the_site": "With no vacancy beside it, the guest slid 1.4 Å off the site.", "doubts": ["At the start, the guest lies over 1 Å from its place in the hop of the host's own atom."], "substitution_energy_eV": {"r²SCAN": -1.27, "PBEsol": -0.94, "RPBE": -1.4}, "activation_over_the_host's_own_atom_eV": {"r²SCAN": 0.33, "PBEsol": 0.24, "RPBE": 0.4}, "in_r²SCAN": {"with_no_vacancy": {"distance_from_the_site_Å": 1.4, "neighbours": {"N": {"count": 2, "shortest_Å": 1.47, "mean_Å": 1.47}, "W": {"count": 3, "shortest_Å": 2.39, "mean_Å": 2.57}}, "volume_Å³": 6.5, "moment_μB": 0.0}, "at_the_start": {"neighbours": {"N": {"count": 2, "shortest_Å": 1.48, "mean_Å": 1.48}, "W": {"count": 1, "shortest_Å": 2.34, "mean_Å": 2.34}}, "charge_e": 1.24, "volume_Å³": 7.3, "moment_μB": 0.0, "atoms_near": "N -0.09 -0.48 -1.40; N 1.37 -0.10 0.55; W -2.11 0.64 0.79; N -2.26 -1.25 -0.17; Si -1.73 -0.90 -1.80; Si 0.87 0.39 -2.55; W 1.72 -1.55 1.85; N 0.24 1.96 -2.32; Si -0.94 2.91 0.55; W 3.04 -0.61 -0.57; N 1.52 2.42 1.98; W 2.90 1.03 1.67; N 2.60 0.28 -2.36"}, "at_the_top": {"neighbours": {"N": {"count": 2, "shortest_Å": 1.44, "mean_Å": 1.72}, "W": {"count": 1, "shortest_Å": 2.43, "mean_Å": 2.43}}, "charge_e": 0.98, "volume_Å³": 7.6, "moment_μB": 0.0}, "moving_most_across_the_top": "the guest", "at_the_end": {"neighbours": {"N": {"count": 2, "shortest_Å": 1.45, "mean_Å": 1.48}, "W": {"count": 1, "shortest_Å": 2.76, "mean_Å": 2.76}}, "charge_e": 1.67, "volume_Å³": 5.0, "moment_μB": 0.0}, "jump_Å": 2.7, "neighbours_left_behind": 2, "other_atoms_that_moved_over_1_Å": [], "band": [[0.0, 0.0], [0.5, 1.16], [1.1, 1.78], [1.7, 0.91], [2.0, 1.31], [2.3, 1.18], [2.5, 2.16], [2.7, 1.94]], "other_bands'_tops_eV": ["2.16"], "moved_with_spin": false, "rise_in_the_cell's_pressure_from_start_to_top_GPa": -1.16, "estimated_change_at_a_relaxed_volume_eV": {"barrier": 0.0}}, "notes_on_the_results": {"doubts": ["At the end, a host atom lies over 1 Å from its place in the hop of the host's own atom."]}}, {"hop": 4, "cell": 3, "between_sites_of": "W", "left_the_site": "With no vacancy beside it, the guest slid 1.2 Å off the site.", "no_binding": "The guest's places with and without the vacancy are 2.1 Å apart, so the difference between two sites would count as binding.", "doubts": ["At the start, the guest lies over 1 Å from its place in the hop of the host's own atom.", "Some of these results are doubtful; see the notes after them."], "substitution_energy_eV": {"r²SCAN": -0.19, "PBEsol": 0.08, "RPBE": -0.31}, "host_settled_by_eV": {"r²SCAN": 0.08}, "in_r²SCAN": {"with_no_vacancy": {"neighbours": {"N": {"count": 1, "shortest_Å": 1.38, "mean_Å": 1.38}, "Si": {"count": 1, "shortest_Å": 2.27, "mean_Å": 2.27}, "W": {"count": 2, "shortest_Å": 2.1, "mean_Å": 2.15}}, "charge_e": 0.38, "volume_Å³": 9.0, "moment_μB": 0.0}, "at_the_start": {"neighbours": {"N": {"count": 3, "shortest_Å": 1.47, "mean_Å": 1.48}}, "charge_e": 2.3, "volume_Å³": 1.9, "moment_μB": 0.0, "cell's_moment_μB": 0.7, "atoms_near": "N -0.23 1.19 0.83; N 0.98 -1.01 0.41; N -0.61 -0.18 -1.34; Si 1.21 2.11 1.09; Si 0.23 -1.32 -2.38; Si 2.41 -1.23 -0.51; Si -1.70 2.11 0.92; N -0.76 -1.78 2.30; W -2.69 0.33 -1.34; N 1.92 -1.07 -2.12; W 0.54 -2.83 1.26; N 1.72 2.78 -0.39; N 2.41 1.23 1.93; Si -1.79 -2.96 0.60; W -0.82 1.28 -3.16"}, "at_the_top": {"neighbours": {"N": {"count": 2, "shortest_Å": 1.36, "mean_Å": 1.36}}, "charge_e": 2.28, "volume_Å³": 2.5, "moment_μB": 0.0, "atoms_near": "N 0.68 -1.16 -0.21; N -0.53 1.19 0.41; Si 0.97 2.14 0.51; N 2.08 0.99 0.76; N -1.08 -0.21 -2.21; N -1.11 -1.89 1.52; Si 2.08 -1.31 -1.23; Si -2.05 2.06 0.24; W 0.25 -3.01 0.55; N 1.21 2.97 -0.97; N 1.54 -1.10 -2.80; Si -0.16 -1.33 -3.11; W -2.62 -0.79 2.20; Si 3.53 0.22 0.52"}, "moving_most_across_the_top": "the guest", "at_the_end": {"neighbours": {"N": {"count": 3, "shortest_Å": 1.43, "mean_Å": 1.46}, "Si": {"count": 1, "shortest_Å": 2.13, "mean_Å": 2.13}}, "charge_e": 2.3, "volume_Å³": 2.0, "moment_μB": 0.0}, "jump_Å": 1.52, "neighbours_left_behind": 1, "other_atoms_that_moved_over_1_Å": [], "band": [[0.0, 0.0], [0.0, 0.06], [0.0, 0.31], [0.0, 0.52], [0.3, 0.93], [0.8, 1.91], [1.24], [1.5, 0.55]], "other_bands'_tops_eV": ["1.91"], "moved_with_spin": false, "rise_in_the_cell's_pressure_from_start_to_top_GPa": 0.98, "estimated_change_at_a_relaxed_volume_eV": {"barrier": 0.06}}, "notes_on_the_results": {"doubts": ["At the end, the guest lies over 1 Å from its place in the hop of the host's own atom."]}}], "run_times": ["r²SCAN relaxations and elastic bands in our DFT code, for a hop into a vacancy, 4 runs (111 atoms): 37 to 59 s each on one H200.", "searches for lower electronic states, and single points in r²SCAN, PBEsol and RPBE, in our DFT code, 6 runs (111 to 112 atoms): 36 to 115 s each on one H200.", "a search for paths on the learned potential PET-MAD-S 1.6, 4 runs (111 atoms): 387 to 734 s each on 4 vCPUs (Intel Xeon).", "r²SCAN relaxations and elastic bands in our DFT code, for a hop into a vacancy, 4 runs (111 atoms): 39 to 100 s each on one H100.", "searches for lower electronic states, and single points in r²SCAN, PBEsol and RPBE, in our DFT code, 10 runs (111 to 112 atoms): 31 to 102 s each on one H100.", "r²SCAN relaxations in our DFT code, of a guest on the host's site, 4 runs (112 atoms): 166 to 540 s each on 8 vCPUs (Intel Xeon).", "r²SCAN relaxation of an element's crystal in our DFT code, 2 runs (1 to 12 atoms): 8 to 9 s each on 8 vCPUs (AMD EPYC).", "PBEsol relaxation of an element's crystal in our DFT code, 2 runs (1 to 12 atoms): 7 s each on 8 vCPUs (AMD EPYC).", "RPBE relaxation of an element's crystal in our DFT code, 2 runs (1 to 12 atoms): 7 to 8 s each on 8 vCPUs (AMD EPYC)."]}